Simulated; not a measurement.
{"formula": "K2NaPuCl6", "space_group": "P2_1/c", "property": "relaxed structure and formation energy", "method": {"name": "r²SCAN+rVV10", "program": "dft", "known_error": "On compounds of Pa to Cm in our tests, with or without rVV10, it missed over 50 measured formation enthalpies by 0.07 to 0.08 eV per atom and 147 volumes by 2.2% on average."}, "notes": ["A learned potential took the relaxation's first steps, and DFT finished it. No distortion of lower symmetry was looked for, except any that an order of spins or orbitals brings, so the crystal may be unstable against one.", "The values with spin–orbit coupling rest on a further run, with no atom moved and the spins started along c. All the others leave it out. With Pa to Cm we haven't tested the coupling's effect on the formation energy against measurement, and it can differ much between functionals and between programs.", "The hull is built from a list of measured and predicted phases of these elements, in the same method. Most of those were relaxed by a learned potential and then loosely by DFT, which in a few left the potential's cell as it was.", "In our tests the cohesive energies of Th to Cm missed by up to 1 eV per atom.", "The density takes Pu's mass number as 244.", "A label such as Cl1 counts that element's sites, in the structure's order.", "The formation energy is relative to bcc K, bcc Na, distorted δ-Pu (not its usual form, antiferromagnetic in r²SCAN+rVV10, unlike the real metal) and Cl₂ molecules.", "Our list of phases has no other structure of this formula, so none was compared.", "A partly filled 5f shell has several states in r²SCAN, and a calculation can end in one that is up to 0.1 eV per atom above the lowest, with another gap and another ranking of the magnetic orders.", "The moments on plutonium are the spins alone, without the orbital moment, which opposes the spin and is usually as large or larger. The real moments on plutonium, and their order, may be quite different, or they may vanish. With five 5f electrons plutonium's real moment is about 1 μB at most, and with six it is zero, so a larger spin here doesn't mean a larger real moment.", "Plutonium has no stable isotope, so this crystal is radioactive.", "Its gap is called direct or indirect in the zone of the magnetic cell, which is twice as large as the crystal's primitive cell and folds its bands. r²SCAN puts the filled 5f levels of plutonium too high and the empty ones too low, so the real gap may be much wider than r²SCAN's, as it was by 1.5 to 2 eV in our tests of three dioxides.", "With spin–orbit coupling a gap in r²SCAN+rVV10 is usually too narrow, so it needn't be nearer the real one than the gap without.", "r²SCAN+rVV10 can choose the wrong magnetic order, or give one to a crystal that really has none."], "caution": "Some of these results are doubtful; see the notes after them.", "values": {"formation_energy_eV_per_atom": -2.362, "energy_above_hull_meV_per_atom": 35, "cohesive_energy_eV_per_atom": 3.82, "band_gap_eV": 1.17, "gap_is_direct": true, "least_direct_gap_eV": 1.17, "density_g_per_cm3": 3.28, "volume_Å3_per_atom": 28.25, "magnetic_order": "antiferromagnetic", "kind_of_order_is_decided_in_this_method": true, "net_moment_μB_per_formula_unit": 0.0, "formation_energy_with_spin_orbit_eV_per_atom": -2.351, "band_gap_with_spin_orbit_eV": 0.89, "dimensions_of_bonding": 3, "is_polar": false, "nearest_neighbours_Å": {"Pu–Cl": 2.7, "Na–Cl": 2.74, "K–Cl": 3.1}, "neighbours": {"K": "8 Cl at 3.10 to 3.68 Å [1 more Cl at 4.25 Å]", "Na": "6 Cl (2 at 2.74, 2 at 2.76 and 2 at 2.79 Å) [NaCl₆ octahedron]", "Pu": "6 Cl (2 at 2.70, 2 at 2.71 and 2 at 2.73 Å) [PuCl₆ octahedron]", "Cl1": "1 Pu at 2.71 Å, 1 Na at 2.79 Å and 3 K (1 at 3.12, 1 at 3.33 and 1 at 3.57 Å)", "Cl2": "1 Pu at 2.73 Å, 1 Na at 2.76 Å and 3 K (1 at 3.13, 1 at 3.33 and 1 at 3.68 Å)", "Cl3": "1 Pu at 2.70 Å, 1 Na at 2.74 Å and 2 K at 3.10 and 3.12 Å"}, "lowest_mixture_of_other_formulas": [{"formula": "K2PuCl5", "space_group": "Pnma", "share_of_atoms": 0.8, "formation_energy_eV_per_atom": -2.459, "structure_is_from": "the Materials Project"}, {"formula": "NaCl", "space_group": "Fm-3m", "share_of_atoms": 0.2, "formation_energy_eV_per_atom": -2.147, "structure_is_from": "the Materials Project"}], "energy_above_that_mixture_meV_per_atom": 35}, "structure": {"cell": {"a": 7.123, "b": 7.672, "c": 12.432, "beta": 123.73}, "sites": [["K", "4e", 0.2183, 0.0812, 0.748], ["Na", "2a", 0, 0, 0], ["Pu", "2d", 0.5, 0, 0.5], ["Cl", "4e", 0.1362, 0.1902, 0.4457], ["Cl", "4e", 0.2588, 0.6979, 0.4436], ["Cl", "4e", 0.3633, 0.0342, 0.2503]], "relaxed_in": "r²SCAN+rVV10", "before_relaxation": {"source": "a calculated one from the Alexandria database", "space_group": "P2_1/c", "cell": {"a": 7.353, "b": 7.778, "c": 12.845, "beta": 124.43}, "sites": [["K", "4e", 0.2263, 0.0689, 0.75], ["Na", "2a", 0, 0, 0], ["Pu", "2d", 0.5, 0, 0.5], ["Cl", "4e", 0.1475, 0.1955, 0.4437], ["Cl", "4e", 0.2576, 0.7071, 0.446], ["Cl", "4e", 0.3621, 0.0396, 0.2549]]}}, "notes_on_the_results": {"notes": ["Through its 6 Cl, Na shares corners with 6 Pu. Through its 6 Cl, Pu shares corners with 6 Na. That count leaves out K.", "Its band edges weren't searched for again with spin–orbit coupling, so its gap with that may be too wide."]}, "run_times": {"relaxation_and_ground_state": ["The learned potential PET-OMat, first guess at the structure, which DFT may not use (20 atoms): 8 s on 4 vCPUs (Intel Xeon).", "r²SCAN+rVV10 single point, 13 runs (spin-polarised): from 46 s (20 atoms, 24 k-points, light settings) to 21 min (40 atoms, 48 k-points) on 16 vCPUs (Intel Xeon), summing to 59 min.", "r²SCAN+rVV10 single point (40 atoms, 48 k-points, spin-polarised): 11 min on 32 vCPUs (Intel Xeon).", "r²SCAN+rVV10 relaxation, with its SCF unconverged, 2 runs (spin-polarised): 4.7 min (20 atoms, 24 k-points) and 6.1 min (40 atoms, 12 k-points) on 16 vCPUs (Intel Xeon).", "r²SCAN+rVV10 relaxation, 3 runs (spin-polarised): from 7.4 min (40 atoms, 12 k-points, 4 steps) to 18 min (40 atoms, 48 k-points, 5 steps) on 16 vCPUs, summing to 38 min.", "r²SCAN+rVV10 relaxation (40 atoms, 12 k-points, spin-polarised, 6 steps): 8.7 min on 32 vCPUs (AMD EPYC).", "r²SCAN+rVV10 single point with band energies, with its SCF unconverged, 2 runs (40 atoms, 48 k-points, spin-polarised): 8.9 min (bands at 59 k-points) and 15 min (bands at 44 k-points) on 16 vCPUs (Intel Xeon).", "r²SCAN+rVV10 single point with band energies (40 atoms, 48 k-points, bands at 44 k-points, spin-polarised): 11 min on 32 vCPUs (Intel Xeon).", "r²SCAN+rVV10 single point with band energies, 2 runs (40 atoms, spin-polarised): 9.7 min (8 k-points, bands at 13 k-points) and 15 min (48 k-points, bands at 59 k-points) on 16 vCPUs (Intel Xeon).", "r²SCAN+rVV10+SOC single point with band energies (40 atoms, 8 k-points, bands at 13 k-points): 27 min on 32 vCPUs (Intel Xeon).", "Together these used 72 vCPU-hours."]}}